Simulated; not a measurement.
{"material": "amorphous SiO₂/largely crystalline HfO₂ with an oxide layer of 75% Gd and 25% Mg", "family": "dipole layers between amorphous silica and largely crystalline hafnia", "design": {"dopant": "Gd", "codopant": "Mg", "share": 25}, "added_cations_1e14_per_cm2": {"Gd": 5.44, "Mg": 1.81}, "method": "Learned potentials made this structure. NEP89 quenched the two films, and PET-MAD relaxed them, and then, with every mass set to 25 u, melted the middle of the stack at 5000 K, held it at 3200 K for 4.5 ps, cooled it to 1400 K in 9 ps and then to 100 K, and relaxed it. r²SCAN in VASP at 420 eV (PAW, Γ point, dipole correction) then relaxed it for up to 12 steps, towards 0.12 eV/Å. Atoms tagged 0 stayed where the potentials put them, and those tagged 2 moved as one body. A threshold shift is the vacuum step of a blank, which is the same stack with a layer of HfO₂, less this stack's. The learned potential is poor for open 4f shells, so it melted Y in place of Gd, and only the DFT relaxation tells the two apart. There Gd is trivalent, with its 4f electrons held in the core, so their levels are left out of the gap. Our DFT code has no PAW file of Eu, Gd or Yb with 4f in the core, so VASP calculated these cells. The undoped ones are our DFT code's.", "check_against_measurements": "This method missed its check: for six elements, differences between mean shifts were 0.32 V off, where 0.25 was allowed and predicting no change gives 0.44. That supports a large change's direction, and not its size. The other quantities are unchecked. Measured with Gd alone, in other stacks: about −0.35 V from a cap of unknown dose, though +0.11 V without the gate's silicon overlayer (Caraveo-Frescas et al., Applied Physics Letters, 2012).", "limits": "There is no silicon channel, gate metal or fixed charge, and the layer was put at the interface by hand. The potentials have no explicit long-range electrostatics. PET-MAD's energies favour large dipoles more than r²SCAN's do, so it probably exaggerates differences between layers. The slab's free faces can set its gap. The melt's height is fixed by an assumed volume for each oxide, which the added thickness mostly repeats.", "note": "This is one small glass. Its step scatters from glass to glass by 0.6 to 1.2 V, depending on the layer, so only the mean of many is a prediction. A state's shares are of its weight inside VASP's PAW spheres, and another division would give other shares.", "zero_of_the_shifts": "The blank only adds HfO₂ to HfO₂, which should shift nothing, yet its vacuum step lies 0.26 ± 0.05 V from that of the stack with no layer, for an unknown cause. So the zero of these shifts is unsure by about that much, and those from the blank were mostly more negative than the measured ones.", "threshold_shift_of_all_cells_V": {"mean": -0.456, "standard_error": 0.075, "cells": 126, "mean_from_the_stack_with_no_layer": -0.186}, "r2SCAN": {"vacuum_step_hafnia_less_silica_eV": -1.696, "slab_gap_eV": 3.932, "highest_filled_state_shares": {"Si": 0.01, "O": 0.95, "Hf": 0.01, "Mg": 0.0, "Gd": 0.03}, "lowest_empty_state_shares": {"Si": 0.0, "O": 0.14, "Hf": 0.86, "Mg": 0.0, "Gd": 0.0}, "threshold_shift_V": 0.277, "largest_force_left_eV_per_angstrom": 0.169, "dopants": {"Gd": {"effective_coordination_number": 5.49, "oxygen_bond_angstrom": 2.293, "share_of_its_oxygens_on_Si": 0.5, "share_of_its_oxygens_on_Hf": 0.6}, "Mg": {"effective_coordination_number": 4.68, "oxygen_bond_angstrom": 2.064, "share_of_its_oxygens_on_Si": 0.7, "share_of_its_oxygens_on_Hf": 0.6}}, "Si_O_Si_bridges": 40, "oxygens_on_one_Si": 16, "O_O_bonds": 0}, "structure_from_the_learned_potentials": {"cell_angstrom": [10.5, 10.5, 29.0], "elements": "Si O O Si Si Si Si O O Si Si O Si O O O O O O Si O O Si O O O O Si O Si O Si O O O O O O Si O O O Si O Si O Si Si O Si O Si Si O O Si O O O O O O O Si O Si O O O O O O O O O Hf Hf Hf O O O Hf O Hf O Hf O Hf Hf Hf O O O Hf O O Hf Hf O O Hf Hf O O O Hf O O Hf O O Hf O O O O O Hf Hf O O Hf O O Hf O O Hf Hf O O O O O O O O O O O Hf O O O O Mg O O Gd O O O Gd Mg O O Gd O O Gd Gd O Gd", "tags": "0001100000110101011101100110010111110111010011111000110111100100101010101212122222122221221121121121212111221112112121221122122221112112112111221111111111111111111", "positions_angstrom": [[0.76, 0.581, 5.921], [4.452, 4.374, 8.087], [8.65, 3.185, 6.81], [3.401, 3.837, 12.285], [8.885, 6.89, 11.997], [4.683, 7.5, 6.62], [5.706, 1.906, 6.014], [0.191, 9.733, 6.628], [2.17, 0.05, 5.269], [8.631, 1.666, 6.221], [6.614, 6.015, 10.392], [5.07, 8.387, 10.374], [9.533, 9.768, 7.77], [5.164, 3.525, 18.182], [4.379, 6.017, 6.008], [10.263, 1.434, 13.18], [1.183, 1.844, 6.846], [0.92, 9.879, 11.468], [9.503, 5.534, 11.372], [9.073, 1.607, 12.135], [5.341, 3.475, 5.749], [5.669, 0.078, 9.694], [8.902, 4.315, 10.47], [3.704, 10.429, 7.524], [3.813, 7.754, 7.976], [3.86, 10.362, 11.775], [2.762, 5.28, 12.75], [9.352, 4.511, 7.414], [2.787, 3.875, 6.11], [9.416, 3.375, 16.367], [4.206, 8.718, 5.63], [6.862, 0.199, 13.345], [10.212, 9.801, 9.208], [7.596, 1.661, 12.986], [9.368, 8.181, 11.187], [6.443, 9.681, 12.121], [7.197, 1.58, 5.471], [0.901, 9.81, 14.467], [3.565, 3.393, 9.171], [7.277, 4.536, 10.358], [8.646, 0.603, 7.464], [3.541, 3.946, 10.672], [1.56, 3.396, 7.058], [2.054, 3.38, 8.603], [4.111, 7.318, 9.691], [10.322, 4.692, 15.928], [3.086, 6.854, 12.536], [1.66, 8.443, 14.778], [2.969, 7.156, 10.887], [7.62, 7.162, 7.769], [9.89, 1.242, 5.228], [4.726, 0.668, 8.554], [5.166, 9.834, 11.069], [2.82, 1.165, 15.1], [8.622, 8.436, 7.766], [10.021, 9.638, 10.804], [7.346, 6.932, 9.31], [3.877, 1.817, 9.342], [2.291, 2.782, 12.848], [9.582, 4.357, 9.01], [0.354, 4.46, 6.779], [1.908, 7.634, 13.368], [4.675, 0.869, 5.294], [4.265, 4.461, 6.463], [8.913, 0.28, 11.231], [3.661, 10.243, 5.898], [5.063, 6.0, 9.975], [8.454, 5.859, 7.185], [7.174, 6.694, 11.813], [5.608, 1.663, 7.631], [9.16, 2.933, 11.233], [6.298, 7.531, 6.882], [7.732, 4.876, 19.223], [6.532, 1.61, 23.77], [7.3, 10.063, 18.378], [5.093, 1.609, 22.244], [0.931, 1.613, 18.333], [10.349, 5.104, 22.24], [6.206, 10.358, 21.957], [8.976, 5.103, 23.708], [3.68, 6.864, 21.765], [10.344, 1.608, 22.241], [4.437, 0.029, 17.779], [5.091, 8.61, 22.25], [3.678, 10.362, 21.762], [7.679, 10.357, 23.342], [8.938, 3.349, 21.757], [4.082, 6.651, 15.663], [7.682, 6.856, 23.342], [7.682, 3.354, 23.34], [8.936, 7.032, 13.596], [9.817, 8.583, 19.773], [3.72, 8.614, 23.722], [3.812, 3.46, 19.599], [9.209, 8.741, 16.591], [8.932, 6.859, 21.757], [4.386, 0.076, 15.695], [7.296, 8.521, 17.027], [1.28, 8.609, 23.769], [7.287, 7.263, 18.56], [2.429, 6.859, 23.346], [1.319, 5.365, 17.538], [6.215, 3.357, 21.949], [7.719, 1.788, 19.659], [7.822, 3.588, 16.186], [8.812, 0.058, 19.577], [0.965, 3.356, 21.949], [6.537, 5.105, 23.77], [3.522, 10.449, 19.541], [9.789, 3.139, 17.971], [4.867, 1.525, 20.094], [2.431, 3.356, 23.343], [4.832, 5.211, 20.178], [10.073, 6.552, 17.939], [0.958, 6.858, 21.956], [1.816, 10.101, 18.449], [0.956, 10.36, 21.956], [3.696, 6.782, 19.445], [2.427, 10.36, 23.346], [8.972, 8.609, 23.712], [5.716, 8.742, 15.706], [8.895, 6.604, 19.576], [3.722, 1.609, 23.718], [3.687, 3.355, 21.761], [8.891, 3.401, 19.742], [6.207, 6.86, 21.958], [1.285, 5.106, 23.769], [10.343, 8.609, 22.242], [5.098, 5.106, 22.245], [5.558, 1.696, 16.15], [1.985, 7.292, 18.404], [10.259, 1.643, 20.092], [8.928, 10.359, 21.755], [10.139, 5.05, 20.175], [2.495, 4.942, 19.142], [6.532, 8.608, 23.772], [10.002, 0.147, 17.994], [2.453, 1.833, 19.583], [1.279, 1.612, 23.771], [2.549, 5.438, 15.959], [0.392, 8.619, 17.837], [5.389, 5.192, 15.396], [3.725, 5.108, 23.714], [8.972, 1.603, 23.715], [0.84, 7.592, 15.905], [9.717, 0.236, 14.755], [4.805, 3.57, 13.0], [10.129, 2.06, 15.709], [6.065, 3.057, 14.587], [1.754, 3.176, 17.281], [7.513, 6.781, 15.889], [4.636, 6.667, 17.624], [2.039, 0.537, 12.779], [9.504, 6.765, 15.569], [4.464, 7.136, 13.435], [3.145, 8.679, 15.452], [1.677, 3.043, 15.064], [4.376, 8.62, 20.019], [7.901, 9.85, 14.25], [6.082, 1.51, 18.2], [6.733, 7.654, 13.94], [5.465, 0.624, 13.995], [6.447, 5.273, 17.44]]}, "structure_after_r2SCAN": {"cell_angstrom": [10.5, 10.5, 29.0], "elements": "Si O O Si Si Si Si O O Si Si O Si O O O O O O Si O O Si O O O O Si O Si O Si O O O O O O Si O O O Si O Si O Si Si O Si O Si Si O O Si O O O O O O O Si O Si O O O O O O O O O Hf Hf Hf O O O Hf O Hf O Hf O Hf Hf Hf O O O Hf O O Hf Hf O O Hf Hf O O O Hf O O Hf O O Hf O O O O O Hf Hf O O Hf O O Hf O O Hf Hf O O O O O O O O O O O Hf O O O O Mg O O Gd O O O Gd Mg O O Gd O O Gd Gd O Gd", "tags": "0001100000110101011101100110010111110111010011111000110111100100101010101212122222122221221121121121212111221112112121221122122221112112112111221111111111111111111", "positions_angstrom": [[0.76, 0.581, 5.921], [4.452, 4.374, 8.087], [8.65, 3.185, 6.81], [3.203, 4.044, 12.166], [8.845, 6.872, 11.903], [4.683, 7.5, 6.62], [5.706, 1.906, 6.014], [0.191, 9.733, 6.628], [2.17, 0.05, 5.269], [8.631, 1.666, 6.221], [6.548, 5.973, 10.33], [5.039, 8.384, 10.385], [9.533, 9.768, 7.77], [4.979, 4.017, 17.816], [4.379, 6.017, 6.008], [10.102, 1.466, 13.107], [1.183, 1.844, 6.846], [0.852, 9.878, 11.469], [9.428, 5.45, 11.391], [8.967, 1.557, 12.016], [5.341, 3.475, 5.749], [5.653, 0.079, 9.713], [8.845, 4.268, 10.427], [3.704, 10.429, 7.524], [3.813, 7.754, 7.976], [3.782, 10.383, 11.726], [2.484, 5.464, 12.567], [9.352, 4.511, 7.414], [2.787, 3.875, 6.11], [9.435, 3.791, 16.085], [4.206, 8.718, 5.63], [6.724, 0.308, 13.327], [10.237, 9.822, 9.187], [7.464, 1.708, 12.784], [9.362, 8.1, 11.024], [6.358, 9.666, 12.196], [7.197, 1.58, 5.471], [0.776, 10.036, 14.383], [3.569, 3.405, 9.146], [7.211, 4.49, 10.308], [8.646, 0.603, 7.464], [3.558, 4.037, 10.608], [1.56, 3.396, 7.058], [2.054, 3.38, 8.603], [4.066, 7.361, 9.639], [10.315, 5.142, 15.705], [2.872, 7.034, 12.357], [1.542, 8.674, 14.582], [2.818, 7.263, 10.705], [7.62, 7.162, 7.769], [9.89, 1.242, 5.228], [4.726, 0.668, 8.554], [5.106, 9.832, 11.076], [2.689, 1.483, 14.992], [8.622, 8.436, 7.766], [9.986, 9.595, 10.762], [7.321, 6.897, 9.291], [3.888, 1.836, 9.341], [2.102, 2.958, 12.639], [9.582, 4.357, 9.01], [0.354, 4.46, 6.779], [1.713, 7.824, 13.204], [4.675, 0.869, 5.294], [4.265, 4.461, 6.463], [8.817, 0.178, 11.186], [3.661, 10.243, 5.898], [4.999, 6.029, 9.943], [8.454, 5.859, 7.185], [7.133, 6.633, 11.74], [5.608, 1.663, 7.631], [9.108, 2.836, 11.062], [6.298, 7.531, 6.882], [7.658, 5.385, 18.941], [6.396, 2.104, 23.427], [7.294, 10.576, 17.954], [4.958, 2.102, 21.901], [0.874, 2.086, 18.053], [10.214, 5.598, 21.897], [6.07, 10.851, 21.614], [8.841, 5.596, 23.365], [3.544, 7.358, 21.422], [10.208, 2.102, 21.898], [4.404, 0.439, 17.521], [4.956, 9.104, 21.907], [3.542, 10.856, 21.419], [7.543, 10.851, 22.999], [8.802, 3.842, 21.414], [4.016, 7.154, 15.438], [7.546, 7.35, 22.999], [7.547, 3.847, 22.997], [8.878, 7.138, 13.476], [9.768, 9.094, 19.487], [3.585, 9.108, 23.379], [3.623, 3.965, 19.22], [9.309, 9.234, 16.266], [8.796, 7.352, 21.414], [4.25, 0.414, 15.489], [7.328, 9.067, 16.573], [1.144, 9.103, 23.426], [7.272, 7.872, 18.234], [2.293, 7.352, 23.004], [1.272, 5.929, 17.237], [6.079, 3.85, 21.606], [7.667, 2.282, 19.338], [7.837, 3.928, 15.85], [8.734, 0.561, 19.23], [0.83, 3.85, 21.606], [6.402, 5.598, 23.427], [3.448, 10.936, 19.257], [9.754, 3.592, 17.693], [4.765, 2.022, 19.769], [2.295, 3.85, 23.0], [4.719, 5.672, 19.847], [10.004, 7.044, 17.693], [0.822, 7.352, 21.613], [1.76, 10.592, 18.157], [0.82, 10.853, 21.613], [3.598, 7.271, 19.187], [2.291, 10.853, 23.003], [8.837, 9.102, 23.369], [5.558, 8.956, 15.465], [8.787, 7.119, 19.26], [3.586, 2.103, 23.375], [3.552, 3.849, 21.418], [8.825, 3.909, 19.415], [6.071, 7.353, 21.615], [1.15, 5.6, 23.426], [10.207, 9.103, 21.899], [4.962, 5.6, 21.902], [5.409, 2.1, 15.832], [1.933, 7.831, 18.127], [10.173, 2.123, 19.778], [8.793, 10.853, 21.412], [10.031, 5.539, 19.866], [2.368, 5.517, 18.9], [6.397, 9.101, 23.429], [9.946, 0.643, 17.68], [2.361, 2.28, 19.337], [1.144, 2.106, 23.428], [2.588, 5.802, 15.717], [0.348, 9.102, 17.615], [5.492, 5.879, 15.033], [3.59, 5.601, 23.371], [8.836, 2.097, 23.372], [0.847, 7.784, 15.756], [9.666, 0.488, 14.845], [4.515, 3.885, 13.083], [10.262, 2.507, 15.5], [6.136, 3.28, 14.274], [1.788, 3.68, 17.148], [7.583, 7.211, 15.764], [4.527, 7.104, 17.395], [1.926, 0.716, 12.693], [9.492, 7.093, 15.392], [4.245, 7.35, 13.197], [3.042, 9.037, 15.159], [1.808, 3.554, 14.888], [4.299, 9.112, 19.744], [7.714, 10.188, 14.455], [6.005, 2.025, 17.894], [6.56, 7.569, 13.781], [5.306, 0.874, 13.792], [6.361, 5.814, 17.202]]}, "run_times": ["melt and quench of 2 cells with the learned potential PET-MAD, 64 runs (163 atoms): 2,871 to 4,697 s each on 4 vCPUs (AMD EPYC).", "r²SCAN relaxation in VASP, 126 runs (163 atoms): 988 to 4,144 s each on 16 vCPUs (AMD EPYC, Intel Xeon).", "HSE06 single point in VASP, 4 runs (163 atoms): 1,244 to 1,640 s each on 16 vCPUs (AMD EPYC, Intel Xeon)."]}